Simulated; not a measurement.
{"formula": "Cs2CrCl5·4H2O", "space_group": "C2/c", "property": "electric field gradients and quadrupole couplings", "method": {"name": "r²SCAN+U (U = 1 eV on Cr)", "program": "dft", "known_error": "In our tests on 74 crystals, none a known magnet or with a U, 83 quadrupole couplings lay typically 10% from the measured ones, but small ones can be far off, and in four salts with nearly degenerate d orbitals Fe's Mössbauer splittings were mostly 1.6 to 3 times too large."}, "notes": ["The gradients are for atoms at rest. Vzz is the tensor's principal value of largest size. A coupling is the size of eQVzz/h, for the isotope's tabulated quadrupole moment Q (Stone, IAEA, INDC(NDS)-0833, 2021). A site's number counts its element's sites in the structure's order.", "The gradients are those of the magnetic state, whose order, uneven filling of the orbitals or slight distortion can give a site a gradient or an asymmetry that the structure's symmetry forbids. Where it makes a site's atoms differ, the largest is given. An NQR line leaves out the hyperfine field of that order, which would split it.", "Our tests had no ²H. Where water or a CH₃, NH₃ or NH₄ group turns, a measured coupling is an average, and can be far smaller.", "The remaining notes are on the crystal's structure and ground state.", "In our tests on five chlorides and bromides, the gap in r²SCAN with a U was up to 1.5 eV too narrow.", "r²SCAN+U can choose the wrong magnetic order, or give one to a crystal that really has none."], "caution": "Some of these results are doubtful; see the notes after them.", "structure": {"cell": {"a": 19.385, "b": 6.084, "c": 14.065, "beta": 118.74}, "sites": [["Cs", "8f", 0.2019, 0.4888, 0.3276], ["Cr", "4a", 0, 0, 0], ["O", "8f", 0.0305, 0.2891, 0.4648], ["O", "8f", 0.0644, 0.1521, 0.9423], ["H", "8f", 0.0139, 0.3265, 0.389], ["H", "8f", 0.0349, 0.233, 0.8741], ["H", "8f", 0.0853, 0.3417, 0.5073], ["H", "8f", 0.1055, 0.2554, 0.992], ["Cl", "4e", 0, 0.5115, 0.25], ["Cl", "8f", 0.1084, 0.0093, 0.6713], ["Cl", "8f", 0.1909, 0.4908, 0.0698]], "relaxed_in": "r²SCAN+U (U = 1 eV on Cr)", "starting_structure": "a measured one from the Crystallography Open Database"}, "values": {"sites": {"Cs": {"Vzz_1e21_V_per_m2": -1.59, "asymmetry": 0.31, "isotope": "133Cs", "quadrupole_coupling_size_MHz": 0.132, "highest_NQR_line_MHz": 0.028}, "Cr": {"Vzz_1e21_V_per_m2": 1.12, "asymmetry": 0.89, "isotope": "53Cr", "quadrupole_coupling_size_MHz": 4.08, "highest_NQR_line_MHz": 2.29}, "O1": {"Vzz_1e21_V_per_m2": -14.5, "asymmetry": 0.52, "isotope": "17O", "quadrupole_coupling_size_MHz": 8.97, "highest_NQR_line_MHz": 2.57}, "O2": {"Vzz_1e21_V_per_m2": -13.6, "asymmetry": 0.58, "isotope": "17O", "quadrupole_coupling_size_MHz": 8.39, "highest_NQR_line_MHz": 2.38}, "H1": {"Vzz_1e21_V_per_m2": 3.5, "asymmetry": 0.13, "isotope": "2H", "quadrupole_coupling_size_MHz": 0.242, "highest_NQR_line_MHz": 0.189}, "H2": {"Vzz_1e21_V_per_m2": 3.49, "asymmetry": 0.12, "isotope": "2H", "quadrupole_coupling_size_MHz": 0.241, "highest_NQR_line_MHz": 0.188}, "H3": {"Vzz_1e21_V_per_m2": 3.15, "asymmetry": 0.14, "isotope": "2H", "quadrupole_coupling_size_MHz": 0.218, "highest_NQR_line_MHz": 0.171}, "H4": {"Vzz_1e21_V_per_m2": 3.1, "asymmetry": 0.14, "isotope": "2H", "quadrupole_coupling_size_MHz": 0.214, "highest_NQR_line_MHz": 0.168}, "Cl1": {"Vzz_1e21_V_per_m2": -3.91, "asymmetry": 0.42, "Vzz_axis": "at 86° to the line to its nearest atom, an H", "isotope": "35Cl", "quadrupole_coupling_size_MHz": 7.73, "highest_NQR_line_MHz": 3.98}, "Cl2": {"Vzz_1e21_V_per_m2": 11.2, "asymmetry": 0.03, "Vzz_axis": "towards a neighbouring Cr", "isotope": "35Cl", "quadrupole_coupling_size_MHz": 22.2, "highest_NQR_line_MHz": 11.1}, "Cl3": {"Vzz_1e21_V_per_m2": -2.75, "asymmetry": 0.37, "Vzz_axis": "at 88° to the line to its nearest atom, an H", "isotope": "35Cl", "quadrupole_coupling_size_MHz": 5.43, "highest_NQR_line_MHz": 2.77}}}, "ground_state": {"method": "r²SCAN+U", "program": "dft", "energy_above_hull_meV_per_atom": 0, "magnetic_order": "ferromagnetic", "kind_of_order_is_decided_in_this_method": false}, "notes_on_the_results": {"notes": ["By Löwdin's projections, Cl1's p orbital along the axis of Vzz holds 1.89 electrons, and the two across it 1.85 each on average; Cl2's p orbital along the axis of Vzz holds 1.70 electrons, and the two across it 1.90 each on average; Cl3's p orbital along the axis of Vzz holds 1.87 electrons, and the two across it 1.83 each on average. These counts move charge from anions to cations, so they compare only between sites with like neighbours, and to about 0.03 electron. In our tests an imbalance of under 0.2 electron followed the gradient poorly.", "Where the asymmetry is near 1, Vzz's sign and axis say little.", "The remaining notes are on the crystal's structure and ground state.", "The magnetic order is undecided, since the lowest states are too close to rank with confidence.", "The gap depends on the order: in r²SCAN+U and on the same k-points, another state, with opposed spins and no net moment, has a gap that is 0.08 eV wider."]}, "run_times": {"this_property": ["r²SCAN+U single point with electric field gradients (40 atoms, 60 k-points, spin-polarised): 23 s on 16 vCPUs (AMD EPYC).", "r²SCAN+U single point (40 atoms, 60 k-points, spin-polarised): 39 s on 16 vCPUs (AMD EPYC).", "Together these used 17 vCPU-minutes."]}}